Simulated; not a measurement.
{"formula": "C5H13ClN2O2S", "space_group": "P2_1/m", "property": "electric field gradients and quadrupole couplings", "method": {"name": "r²SCAN+rVV10", "program": "dft", "known_error": "In our tests on 74 crystals, 83 quadrupole couplings of various elements lay typically 10% from the measured ones, and within 25% four times in five, though small ones can be far off."}, "notes": ["The gradients are for atoms at rest. Vzz is the tensor's principal value of largest size. A coupling is the size of eQVzz/h, for the isotope's tabulated quadrupole moment Q (Stone, IAEA, INDC(NDS)-0833, 2021). A site's number counts its element's sites in the structure's order.", "Our tests had no ²H, and no ¹⁴N in a molecule. Where water or a CH₃, NH₃ or NH₄ group turns, a measured coupling is an average, and can be far smaller.", "The remaining notes are on the crystal's structure and ground state.", "In a crystal of molecules, the gap in r²SCAN+rVV10 was typically 35 to 45% narrower than by G₀W₀ in our tests."], "caution": "Some of these results are doubtful; see the notes after them.", "structure": {"cell": {"a": 5.996, "b": 9.018, "c": 7.88, "beta": 101.17}, "sites": [["C", "2e", 0.1091, 0.25, 0.497], ["C", "4f", 0.2487, 0.6134, 0.2861], ["C", "4f", 0.3803, 0.6143, 0.1409], ["H", "2e", 0.1778, 0.25, 0.3781], ["H", "2e", 0.5685, 0.25, 0.0579], ["H", "2e", 0.8421, 0.25, 0.0264], ["H", "4f", 0.0667, 0.6021, 0.2316], ["H", "4f", 0.16, 0.1498, 0.5718], ["H", "4f", 0.3045, 0.5181, 0.368], ["H", "4f", 0.3302, 0.5177, 0.0595], ["H", "4f", 0.4368, 0.1123, 0.8109], ["O", "4f", 0.257, 0.6124, 0.6575], ["N", "2e", 0.6705, 0.25, 0.9664], ["N", "2e", 0.7036, 0.25, 0.6096], ["S", "2e", 0.8107, 0.25, 0.4313], ["Cl", "2e", 0.1928, 0.25, 0.0684]], "relaxed_in": "r²SCAN+rVV10", "starting_structure": "a measured one from the Crystallography Open Database"}, "values": {"sites": {"C1": {"Vzz_1e21_V_per_m2": 2.21, "asymmetry": 0.23}, "C2": {"Vzz_1e21_V_per_m2": 3.21, "asymmetry": 0.36}, "C3": {"Vzz_1e21_V_per_m2": 3.66, "asymmetry": 0.37}, "H1": {"Vzz_1e21_V_per_m2": 2.54, "asymmetry": 0.02, "isotope": "2H", "quadrupole_coupling_size_MHz": 0.175, "highest_NQR_line_MHz": 0.132}, "H2": {"Vzz_1e21_V_per_m2": 2.8, "asymmetry": 0.05, "isotope": "2H", "quadrupole_coupling_size_MHz": 0.194, "highest_NQR_line_MHz": 0.148}, "H3": {"Vzz_1e21_V_per_m2": 2.35, "asymmetry": 0.02, "isotope": "2H", "quadrupole_coupling_size_MHz": 0.163, "highest_NQR_line_MHz": 0.123}, "H4": {"Vzz_1e21_V_per_m2": 2.57, "asymmetry": 0.07, "isotope": "2H", "quadrupole_coupling_size_MHz": 0.177, "highest_NQR_line_MHz": 0.136}, "H5": {"Vzz_1e21_V_per_m2": 2.74, "asymmetry": 0.04, "isotope": "2H", "quadrupole_coupling_size_MHz": 0.189, "highest_NQR_line_MHz": 0.144}, "H6": {"Vzz_1e21_V_per_m2": 2.74, "asymmetry": 0.05, "isotope": "2H", "quadrupole_coupling_size_MHz": 0.19, "highest_NQR_line_MHz": 0.144}, "H7": {"Vzz_1e21_V_per_m2": 2.62, "asymmetry": 0.04, "isotope": "2H", "quadrupole_coupling_size_MHz": 0.181, "highest_NQR_line_MHz": 0.138}, "H8": {"Vzz_1e21_V_per_m2": 2.72, "asymmetry": 0.05, "isotope": "2H", "quadrupole_coupling_size_MHz": 0.188, "highest_NQR_line_MHz": 0.143}, "O": {"Vzz_1e21_V_per_m2": 12.0, "asymmetry": 0.18, "isotope": "17O", "quadrupole_coupling_size_MHz": 7.41, "highest_NQR_line_MHz": 2.21}, "N1": {"Vzz_1e21_V_per_m2": -2.09, "asymmetry": 0.89, "isotope": "14N", "quadrupole_coupling_size_MHz": 1.04, "highest_NQR_line_MHz": 1.01}, "N2": {"Vzz_1e21_V_per_m2": -10.8, "asymmetry": 0.16, "isotope": "14N", "quadrupole_coupling_size_MHz": 5.35, "highest_NQR_line_MHz": 4.22}, "S": {"Vzz_1e21_V_per_m2": 3.44, "asymmetry": 0.51, "isotope": "33S", "quadrupole_coupling_size_MHz": 5.77, "highest_NQR_line_MHz": 3.01}, "Cl": {"Vzz_1e21_V_per_m2": 3.59, "asymmetry": 0.05, "Vzz_axis": "along a (towards a neighbouring H)", "isotope": "35Cl", "quadrupole_coupling_size_MHz": 7.09, "highest_NQR_line_MHz": 3.54}}}, "ground_state": {"method": "r²SCAN+rVV10", "program": "dft", "energy_above_hull_meV_per_atom": 175, "magnetic_order": "none"}, "notes_on_the_results": {"notes": ["By Löwdin's projections, Cl's p orbital along the axis of Vzz holds 1.84 electrons, and the two across it 1.93 each on average. These counts move charge from anions to cations, so they compare only between sites with like neighbours, and to about 0.03 electron. In our tests an imbalance of under 0.2 electron followed the gradient poorly.", "Where the asymmetry is near 1, Vzz's sign and axis say little."]}, "run_times": {"this_property": ["r²SCAN+rVV10 single point with electric field gradients (48 atoms, 96 k-points): 20 s on 16 vCPUs (Intel Xeon).", "r²SCAN+rVV10 single point (48 atoms, 96 k-points): 35 s on 16 vCPUs (Intel Xeon).", "Together these used 15 vCPU-minutes."]}}